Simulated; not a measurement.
{"formula": "Cs4Rb2BiSb", "space_group": "P-6m2", "property": "spin–orbit splittings at the band edges", "method": {"name": "r²SCAN with spin–orbit coupling", "program": "dft", "known_error": "In our tests on 11 semiconductors with no atom heavier than tellurium, r²SCAN's split-off energies were typically 5% under the measured ones (in Carrier and Wei, arXiv:cond-mat/0403409), while its gaps are usually too narrow, and its spin splittings have had only one test against measurement (Sakano et al., arXiv:1205.3005)."}, "notes": ["The bands, and so the gap, were made self-consistent with spin–orbit coupling, with no atom moved.", "Coordinates of k are in the reciprocal axes of the conventional cell.", "The remaining notes are on the crystal's structure and ground state.", "The ground state's two gaps alone don't show whether spin–orbit coupling has inverted the bands.", "Without spin–orbit coupling, the gap in r²SCAN+rVV10 of a compound of Pb, Bi or Po can be far wider than the real one, as it is in PbTe and Bi₂Te₃.", "With spin–orbit coupling a gap in r²SCAN+rVV10 is usually too narrow, unless the bands are inverted, so it needn't be nearer the real one than the gap without."], "caution": "Some of these results are doubtful; see the notes after them.", "structure": {"cell": {"a": 6.412, "c": 11.832}, "sites": [["Cs", "2g", 0, 0, 0.336], ["Cs", "2h", "1/3", "2/3", 0.1677], ["Rb", "1e", "2/3", "1/3", 0], ["Rb", "1f", "2/3", "1/3", 0.5], ["Bi", "1a", 0, 0, 0], ["Sb", "1d", "1/3", "2/3", 0.5]], "relaxed_in": "r²SCAN+rVV10", "starting_structure": "a calculated one from the Open Quantum Materials Database"}, "values": {"r²SCAN_gap_without_the_coupling_eV": 0.34, "r²SCAN_gap_with_the_coupling_eV": 0.15, "valence_top_at": "near k = (0.48, 0.04, 0)", "conduction_bottom_at": "Γ", "valence_spin_splitting_meV": 14, "valence_spin_splitting_coefficient_α_eV_Å": 0.17, "conduction_spin_splitting_meV": 0, "conduction_spin_splitting_coefficient_α_eV_Å": "under 0.05"}, "ground_state": {"method": "r²SCAN+rVV10", "program": "dft", "energy_above_hull_meV_per_atom": 16, "magnetic_order": "none"}, "notes_on_the_results": {"notes": ["In so narrow a gap the coupling may have inverted the bands, which this calculation doesn't check.", "Without the coupling, neither edge is a threefold level that lies clear of the other bands, so no split-off energy is given.", "Spins at the valence edge: the band's two branches lie 14 meV apart. The edge lies 0.041 Å⁻¹ from M, where time reversal makes them meet, and 2.0 meV higher than the band there. Near M they part by 2αk, with a linear coefficient α of 0.17 eV Å along [0 1 0], 0.07 along [0 0 1], and next to nothing at right angles to both. The spins mix Rashba's pattern with Dresselhaus's. Their component along any one axis makes up at most 89% of their squared length, with each direction of k weighted by its splitting squared. Rashba's pattern makes up 19% of the spins' squared length, with the same weights.", "Spins at the conduction edge: the band's two branches lie within 1 meV of each other. Near Γ they have no splitting that is linear in k, or one with a coefficient under 0.05 eV Å."]}, "run_times": {"this_property": ["r²SCAN single point, 2 runs (8 atoms): 12 s (32 k-points) and 20 s (144 k-points) on 4 vCPUs (Intel Xeon).", "r²SCAN single point with band energies, 2 runs (8 atoms, 75 k-points): 23 s (bands at 18 k-points) and 35 s (bands at 56 k-points) on 4 vCPUs (Intel Xeon).", "r²SCAN+SOC single point with band energies (8 atoms, 75 k-points, with a search for the band edges over many further k-points): 41 s on 16 vCPUs (Intel Xeon).", "Together these used 17 vCPU-minutes."]}}